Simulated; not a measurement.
{"formula": "K4TcO5", "space_group": "I4", "property": "refractive index and optical absorption", "method": {"name": "r²SCAN by independent particles, moved to HSE06's gap, without excitons, local fields, phonons or spin–orbit coupling", "program": "dft", "known_error": "We have no test on magnets, and in our tests on 54 other crystals with direct gaps over 1.2 eV, it missed the refractive index measured below the gap by 3% on average."}, "notes": ["The onsets share the error of HSE06's gap. In our one test on a magnet of a 4d or 5d metal HSE06's gap was about 2 eV wider than the measured one, and in 44 magnetic insulators of 3d metals it missed by 0.7 eV on average.", "Coordinates of k are in the reciprocal axes of the conventional cell.", "The remaining notes are on the crystal's structure and ground state.", "r²SCAN can choose the wrong magnetic order, or give one to a crystal that really has none."], "caution": "Some of these results are doubtful; see the notes after them.", "structure": {"cell": {"a": 7.933, "c": 5.564}, "sites": [["K", "8c", 0.0975, 0.301, 0], ["Tc", "2a", 0, 0, 0.4458], ["O", "2a", 0, 0, 0.1309], ["O", "8c", 0.0729, 0.2193, 0.5327]], "relaxed_in": "r²SCAN", "starting_structure": "a calculated one from the Alexandria database"}, "values": {"refractive_index_at_long_wavelengths": 1.86, "electronic_permittivity": 3.45, "refractive_index_at_589_nm": 2.01, "refractive_index_at_589_nm_by_polarisation": {"across c": 2.1, "along c": 1.82}, "birefringence_at_long_wavelengths": 0.153, "birefringence_at_589_nm": 0.281, "abbe_number": null, "onset_of_direct_absorption_at_1_per_μm_eV": 2.33, "onset_above_band_gap_eV": 0.04, "onset_of_direct_absorption_at_10_per_μm_eV": 2.33, "direct_absorption_at_589_nm_per_μm": 0, "efficiency_of_an_ideal_solar_cell_0.5_μm_thick_by_direct_absorption_percent": 5.6}, "ground_state": {"method": "r²SCAN", "program": "dft", "energy_above_hull_meV_per_atom": 0, "magnetic_order": "ferromagnetic"}, "notes_on_the_results": {"notes": ["Every transition is moved up by 1.43 eV, which makes the least direct gap 2.33 eV, as in HSE06. The band gap in HSE06 is 2.29 eV, and without phonons nothing is absorbed between the two.", "The transition across r²SCAN's least direct gap, at a point near k = (0.5, 0.5, 0.25), is weak: its Kane energy 2|p|²/m is 0.05 eV, as a mean over polarisations (0.07 across c and 0.00 along c). The first transition at that point whose mean Kane energy is 1 eV or more lies 2.87 eV higher. But absorption is strong just above that gap, so the transition across the least direct gap doesn't describe the edge.", "Up to 9 eV, the mean ε₂, smoothed by 0.1 eV, has 5 peaks, of which the lowest in energy and the most prominent are 0.17 at 4.1 eV, 5.5 at 5.2 eV, 4.7 at 6.5 eV and 2.7 at 7.3 eV.", "The mean index doesn't rise from 656 nm to 486, where it is 1.95 and 1.55, so it has no Abbe number.", "Sunlight (AM1.5G) offers 9.2 mA/cm² above the band gap of 2.29 eV, of which a film 500 nm thick on a mirror, with no reflection at its front, absorbs 3.1. With only the radiative loss of a perfect absorber with that gap, a film's efficiency would be 5.6%. That is as uncertain as the absorption near the edge.", "The shift exceeds the gap that it corrects, so the strength of the absorption near the edge is uncertain. Where that absorption is strong, the index is uncertain too, even at long wavelengths. In a magnet one shift for all transitions is crude, and those within an ion's own shell, which colour many such crystals, are missing.", "The remaining notes are on the crystal's structure and ground state.", "Without a U, the gap in r²SCAN of a compound with moments on an open d shell can be several times too narrow."]}, "run_times": {"this_property": ["HSE06 single point with band energies (10 atoms, 45 k-points, bands at 9 k-points, spin-polarised): 20 s on 16 vCPUs (Intel Xeon).", "r²SCAN single point with independent-particle optics (10 atoms, 256 k-points, 128-point k-mesh for the optics, 82 bands, k·p interpolation between the k-points, spin-polarised): 79 s on 4 vCPUs (Intel Xeon).", "r²SCAN single point with independent-particle optics (10 atoms, 256 k-points, 1 k-point for the optics, 20 empty bands, spin-polarised): 76 s on 4 vCPUs (Intel Xeon).", "Together these used 16 vCPU-minutes."]}}